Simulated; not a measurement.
{"formula": "LaNi2Sn2", "space_group": "P2_1/m", "property": "Mössbauer parameters", "of": {"nucleus": "119Sn"}, "method": {"name": "r²SCAN", "program": "dft", "known_error": "In our tests its isomer shifts missed 27 measured ones by 0.12 mm/s on average, and its splittings were typically a quarter off, and too large for tin(II)."}, "notes": ["The parameters are for atoms at rest. Velocities are for the γ ray of 23.87 keV. The splitting has the sign of eQVzz, for the excited level's tabulated quadrupole moment Q of −132 mb (Stone, IAEA, INDC(NDS)-0833, 2021). A site's number counts its element's sites in the structure's order.", "The isomer shift is against CaSnO₃ or SnO₂, from the density at the nucleus by a straight line that is fitted to the measured shifts of 27 sites. How well it ranks similar crystals hasn't been tested.", "Spin–orbit coupling is left out, which can move the gradients at and beside Sn. In our tests it moved some heavy elements' by next to nothing, and Bi's in Bi₂Se₃ by over half."], "structure": {"cell": {"a": 4.508, "b": 4.454, "c": 10.12, "beta": 92.08}, "sites": [["La", "2e", 0.2331, 0.25, 0.2397], ["Ni", "2e", 0.2624, 0.25, 0.6276], ["Ni", "2e", 0.81, 0.25, 0.0015], ["Sn", "2e", 0.2896, 0.25, 0.8804], ["Sn", "2e", 0.7519, 0.25, 0.5002]], "relaxed_in": "r²SCAN", "starting_structure": "a calculated one from the Open Quantum Materials Database"}, "values": {"sites": {"Sn1": {"isomer_shift_mm_per_s": 1.7, "quadrupole_splitting_mm_per_s": -0.49, "Vzz_1e21_V_per_m2": 5.4, "asymmetry": 0.77, "Vzz_axis": "at 85° to its shortest bond (to Ni)"}, "Sn2": {"isomer_shift_mm_per_s": 1.72, "quadrupole_splitting_mm_per_s": 1.15, "Vzz_1e21_V_per_m2": -13.8, "asymmetry": 0.16, "Vzz_axis": "along c"}}, "mean_isomer_shift_mm_per_s": 1.71}, "ground_state": {"method": "r²SCAN", "program": "dft", "energy_above_hull_meV_per_atom": 0, "magnetic_order": "none"}, "notes_on_the_results": {"notes": ["By Löwdin's projections, Sn1's valence shell holds 1.42 s and 3.10 p electrons, of which the p orbital along the axis of Vzz holds 1.01 electrons, and the two across it 1.05 each on average; Sn2's valence shell holds 1.40 s and 2.91 p electrons, of which the p orbital along the axis of Vzz holds 1.11 electrons, and the two across it 0.90 each on average. These counts move charge from anions to cations, so they compare only between sites with like neighbours, and to about 0.03 electron. In our tests such counts followed large changes of a gradient, but not always those of about 10%. In a few test crystals an s electron was worth about +3.6 mm/s of shift, and a p electron −0.4."]}, "run_times": {"this_property": ["r²SCAN single point with electric field gradients, 2 runs (10 atoms): 36 s (968 k-points) and 47 s (1,872 k-points) on 16 vCPUs.", "r²SCAN single point (10 atoms, 432 k-points): 14 s on 16 vCPUs (AMD EPYC).", "Together these used 26 vCPU-minutes."]}}